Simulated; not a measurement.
{"formula": "C7H13CoN6", "space_group": "P2_1/m", "property": "Bader charges", "method": {"name": "r²SCAN+rVV10, with Bader's analysis of the density", "program": "our DFT code", "known_error": "In our tests on over 100 crystals, our DFT code's and VASP's mean charges of an element differed by 0.01 e in the median, and by about 0.3 e at most, in perchlorates, where our DFT code's match a calculation with all the electrons."}, "notes": ["Sites are numbered by element in the order of the structure's list, and are given only where an element's atoms differ by 0.05 e or more.", "A Bader charge is not an oxidation state: in a salt it's usually smaller, and in an alloy it also counts how the atoms share the space.", "Our own script averages the atoms' charges, and gives any maximum of the density on a bond between two like atoms of a non-metal or metalloid to those atoms.", "The remaining notes are on the crystal's structure and ground state.", "In a crystal of molecules, the gap in r²SCAN+rVV10 was typically 35 to 45% narrower than by G₀W₀ in our tests."], "values": {"mean_charges_e": {"Co": 1.13, "C": 0.54, "N": -1.27, "H": 0.21}, "charges_of_unlike_sites_e": {"C1": 0.85, "C2": 0.3, "C3": 0.86, "C4": 0.31, "N1": -1.45, "N2": -1.07, "N3": -1.46, "N4": -1.1, "H1": 0.48, "H2": 0.06, "H3": 0.04, "H4": 0.46, "H5": 0.04, "H6": 0.07, "H7": 0.44}, "mean_basin_volumes_Å3": {"Co": 7.7, "C": 9.0, "N": 16.6, "H": 5.3}}, "structure": {"cell": {"a": 6.448, "b": 12.319, "c": 7.22, "beta": 115.86}, "sites": [["Co", "2e", 0.1411, 0.25, 0.4876], ["C", "2e", 0.338, 0.25, 0.7652], ["C", "4f", -0.0159, 0.6478, 0.8974], ["C", "4f", 0.0513, 0.6493, 0.4784], ["C", "4f", 0.2673, 0.1186, 0.2229], ["N", "2e", 0.4747, 0.25, 0.9363], ["N", "2e", 0.9646, 0.25, 0.1843], ["N", "4f", 0.1793, 0.5907, 0.4545], ["N", "4f", 0.3275, 0.1333, 0.4441], ["H", "2e", 0.7895, 0.25, 0.1368], ["H", "4f", 0.0324, 0.6553, 0.0622], ["H", "4f", 0.0913, 0.5852, 0.8752], ["H", "4f", 0.2887, 0.0619, 0.4947], ["H", "4f", 0.2968, 0.0343, 0.1933], ["H", "4f", 0.3782, 0.1694, 0.1813], ["H", "4f", 0.5021, 0.1424, 0.5223]], "relaxed_in": "r²SCAN+rVV10", "starting_structure": "a measured one from the Crystallography Open Database"}, "ground_state": {"method": "r²SCAN+rVV10", "program": "our DFT code", "energy_above_hull_meV_per_atom": 139, "magnetic_order": "none"}, "notes_on_the_results": {"notes": ["The basins leave out 7% of the cell, where the density is under 0.001 electrons per bohr³.", "The remaining notes are on the crystal's structure and ground state.", "Its volume ends 5% smaller than in the measured structure from which it began. The calculation leaves out thermal and zero-point expansion."]}, "run_times": {"this_property": ["Our DFT code, r²SCAN+rVV10 single point with Bader charges (54 atoms, 90 k-points): 28 s on 16 vCPUs (AMD EPYC)."]}}